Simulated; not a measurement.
{"formula": "K2RuOs3O12", "space_group": "C2", "property": "band gap", "method": {"name": "HSE06, without phonons or spin–orbit coupling", "program": "dft", "known_error": "In our one test on a magnet of a 4d or 5d metal HSE06's gap was about 2 eV wider than the measured one, and in 44 magnetic insulators of 3d metals it missed by 0.7 eV on average."}, "notes": ["Whether the gap is direct is judged in the zone of the magnetic cell, which is twice as large as the crystal's primitive cell and folds its bands.", "HSE06 with spin–orbit coupling isn't set up here for magnets.", "Spin–orbit coupling, which is left out, may change this gap.", "The remaining notes are on the crystal's structure and ground state.", "Without a U, r²SCAN can turn an insulating oxide or halide with moments into a metal.", "The magnetic orders were compared without spin–orbit coupling, which is strong on Ru and Os, and can change which is lowest.", "r²SCAN can give a metal moments that are too large, or that the real one lacks, and can choose the wrong order."], "caution": "Some of these results are doubtful; see the notes after them.", "structure": {"cell": {"a": 12.287, "b": 7.163, "c": 7.111, "beta": 124.89}, "sites": [["K", "4c", 0.1234, 0, 0.3785], ["Ru", "2a", 0, 0.4578, 0], ["Os", "2b", 0, 0.4632, 0.5], ["Os", "4c", 0.2498, 0.7094, 0.9968], ["O", "4c", 0.0674, 0.4494, 0.3212], ["O", "4c", 0.1215, 0.6596, 0.6756], ["O", "4c", 0.1263, 0.2745, 0.6903], ["O", "4c", 0.1267, 0.6415, 0.0573], ["O", "4c", 0.1275, 0.2536, 0.0759], ["O", "4c", 0.184, 0.9583, 0.9342]], "relaxed_in": "r²SCAN", "starting_structure": "a calculated one from the Alexandria database"}, "values": {"band_gap_eV": 0.32, "gap_type": "direct", "least_direct_gap_eV": 0.32, "band_gap_with_spin_orbit_eV": null}, "ground_state": {"method": "r²SCAN", "program": "dft", "energy_above_hull_meV_per_atom": 32, "band_gap_eV": 0.0, "band_gap_with_spin_orbit_eV": 0.0, "magnetic_order": "antiferromagnetic", "kind_of_order_is_decided_in_this_method": false}, "notes_on_the_results": {"notes": ["HSE06 was started in more than one way, since it can stay in whichever state of an open shell it begins with.", "The run that is given began from a filling of the orbitals that a search in PBEsol+U had found, with a U on the d or f orbitals in its semilocal first stage alone.", "It ends 1.0 meV per atom below the state that HSE06 reaches from r²SCAN's moments alone, on the same structure.", "Its moments differ in size from r²SCAN's: 1.06 μB on one Os, against 0.60.", "Another state of the electrons lies only 1.0 meV per atom above this one in HSE06, and has a gap of about 0.2 eV, so the result hangs on a very small difference in energy.", "HSE06 can hold up moments and open a false gap in a compound of a 4d or 5d metal that is really a metal, as many ruthenates and molybdates are.", "The remaining notes are on the crystal's structure and ground state.", "The crystal's relaxation began in space group R-3m with 18 atoms in the primitive cell, and didn't keep that symmetry.", "The magnetic order is undecided, since the lowest states are too close to rank with confidence.", "Against the structure on which the magnetic orders were first compared, the lowest one's relaxation shifts atoms by up to 0.28 Å."]}, "run_times": {"this_property": ["HSE06 single point with band energies, 2 runs (36 atoms, 36 k-points, bands at 13 k-points, spin-polarised): 5.7 to 6.7 min each on 32 vCPUs (Intel Xeon).", "PBEsol+U single point, 7 runs (36 atoms, 4 k-points, spin-polarised): 19 to 67 s each on 4 vCPUs (Intel Xeon), summing to 3.4 min.", "PBEsol+U search for the lowest filling of the orbitals (36 atoms, 4 k-points, spin-polarised, light settings): 2.6 min on 4 vCPUs (Intel Xeon).", "HSE06 single point with band energies (36 atoms, 36 k-points, bands at 5 k-points, spin-polarised): 35 min on 32 vCPUs (Intel Xeon).", "Together these used 26 vCPU-hours."]}}